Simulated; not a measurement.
{"film": "amorphous In–Ga–Zn oxide (In:Ga:Zn = 4:2:3)", "defect": "an added water molecule", "series": "Water molecules in amorphous In–Ga–Zn oxide (In:Ga:Zn = 4:2:3), from site to site", "method": "Plane-wave PAW DFT in our DFT code, at the one k-point (¼, ¼, ¼) and at the film's own fixed lattice. r²SCAN found the structures, with the middle of a smooth cutoff at 330 eV in the searches and then at 540 eV. HSE06, DD-PBE0 and HISS are single points at those structures, at 510 eV. DD-PBE0 has 1/ε∞ = 0.267 of exact exchange, by the film's calculated ε∞, and HISS is a double range-separated hybrid. An even number of electrons was relaxed without spin, and then tested for a lower magnetic state in r²SCAN, but not in the hybrids. \"HSE06, relaxed\" is no single point, but has each structure converged again in HSE06. At each charge DFT relaxed starting structures about the site. Where a first round of those gave a form of the wanted sort, with an even number of electrons, a learned potential proposed more. The lowest form of that sort was taken, which needn't be the lowest in the cell. Where hops were searched, it then settled, step by step, into any lower minimum that it reaches with its charge kept, either over less than 0.2 eV or, if that minimum is no hop away, by a way no higher than its lowest hop. The film wasn't annealed about it. Only the neutral molecule was searched, whole or split into two hydroxyls. For those, each H in turn was also tried on every O within 6 Å of the chosen one, so they needn't be neighbours. The first starts lay within about 3.5 Å of the chosen O, and were followed wherever they relaxed to. No dispersion correction was added, which would lower a molecule's energy in the film. Its turning and rattling are treated as harmonic vibrations, which is crude in a wide void. A formation energy counts from the free molecule at rest. The edges are from a 2×2×2 mesh through Γ. Electrons that spread over more than a quarter of the atoms are the band's, and give no value. Atoms' charges and spins, lengths and harmonic wavenumbers are r²SCAN's, the last with all but the defect's own atoms held. A free energy adds the ideal gases, those atoms' modes and an O₂'s spin states, less the chosen O's three modes for each O of the film that those atoms include or replace, and no other change in the film's vibrations or edges. To see whether the glass itself had relaxed, each of r²SCAN's forms was undone and relaxed, which can miss a gain. A form one hop away wasn't, and may include one. It's the end of a hop that was recorded, and others may end lower. In, Ga and Zn count as bonded to O, F or N within 2.65, 2.35 and 2.5 Å, and to Cl within 0.35 more. Two anions are bonded within 2.1 Å, or 2.3 with Cl. A metal's count of O leaves out an added O₂. Its bond to O is broken or made if it passes that length by 0.15 Å on both sides. Coordinates are in Å from the middle of the defect's anions, or from the O that has most of a lone hole, as are a form's distances to the chosen site and to other forms. The film's change leaves out any atom that is added or taken out, with its bonds.", "film's_making": "The film is modelled by 6 cubic, periodic and stoichiometric cells of 168 atoms, with no surface and no hydrogen of their own. A learned potential cooled each from a melt, at 10 K/ps from 1,900 to 700 K, at no pressure. 2 more of this film's cells were dropped for beginning to crystallise. r²SCAN relaxed the cells to zero pressure, though a cube keeps a shear stress of about 1 GPa, and aged them: it put a vacancy (neutral, and +2) or a proton at each O, or a hydride beside each metal atom, relaxed, undid that and relaxed again, and kept any form that was over 0.04 eV lower with no O–O or metal–metal bond. A wider search can still find lower ones. A sputtered or ALD film isn't made so, and its structure may differ.", "known_errors": "At 30 sites of ten such defects in three compositions, r²SCAN's search was repeated with up to twice the starts and other random shakes. Of their 55 forms, 51 kept their energy within 0.05 eV. The other four differed by 0.3 to 0.5 eV (20 to 35% of r²SCAN's mean gap), two each way, so a search can miss a lower form. In cells four times as large, relaxed again in r²SCAN at the lower cutoff and with no new search, 55 formation energies moved by 0.13 eV, and 39 levels by 0.12 (root mean squares; both about 9% of that gap). Those of charged added O, of two holes and of two trapped electrons moved by up to 0.5. At the same structures, 16 r²SCAN levels differed in VASP by 0.04 eV, and 47 formation energies by 0.08 (root mean squares; 3 and 6% of that gap).", "lab_check": "No energy or level of this defect in an amorphous film was compared with a measurement, so those and their trends with composition are unchecked. In crystals, the enthalpies of making Zn(OH)₂, GaOOH and In(OH)₃ from their metals' oxides and water vapour were compared with measured ones, at 298 K and with r²SCAN's harmonic modes. HSE06's were 20% off (0.14 eV for each H₂O; a root mean square), within our bar of 0.2 eV, DD-PBE0's 19%, HISS's 18% and r²SCAN's 6%. HSE06's changes between metals were off by 97% of the measured changes (0.2 eV), which misses our bar of 50%, mostly as it binds GaOOH's water too weakly. The other hybrids' were about as far off, and r²SCAN's by 25%.", "cell": {"atoms": "In32 Ga16 Zn24 O96", "side_Å": 12.96, "film's_density_g/cm³": 6.04}, "site": "cell 4, site 94, an O that was chosen beside its cell's widest void", "cell's_gap_eV": {"r²SCAN": 1.03, "HSE06": 2.09, "DD-PBE0": 2.94, "HISS": 3.02, "HSE06, relaxed": 2.14}, "charges": [{"charge": "0", "starting_structures": "170", "it_is": "two hydroxyls", "its_anions": [{"atom": "O", "its_metals_(and_how_many_O_each_has)": "Zn at 2.00 Å (4 O), In at 2.28 Å (6 O), In at 2.30 Å (6 O)", "Bader_charge_e": -1.24}, {"atom": "O", "its_metals_(and_how_many_O_each_has)": "Ga at 1.92 Å (5 O), In at 2.25 Å (6 O)", "Bader_charge_e": -1.28}], "hydrogen": [{"nearest_O_Å": 0.982, "next_O_Å": 1.89, "between_those_O_Å": 2.85, "nearest_O's_metals": "Ga at 1.92 Å (5 O), In at 2.25 Å (6 O)", "other_H_Å": 5.325, "Bader_charge_e": 0.6}, {"nearest_O_Å": 0.967, "next_O_Å": 2.37, "between_those_O_Å": 2.74, "nearest_O's_metals": "Zn at 2.00 Å (4 O), In at 2.28 Å (6 O), In at 2.30 Å (6 O)", "other_H_Å": 5.325, "Bader_charge_e": 0.56}], "from_the_chosen_site_Å": 4.18, "film's_change": {"furthest_move": "O by 1.62 Å", "move_over_0.5_Å": "6 O and 1 In", "bonds_broken": "1 In–O and 2 Zn–O", "bonds_made": "3 In–O and 1 Ga–O"}, "atoms_within_3.5_Å_xyz": "O 0.26 0.28 0.96; In -0.41 -1.05 -0.58; H 1.79 1.18 0.33; O 1.04 -0.32 -1.89; Ga -0.78 1.57 1.75; Zn 1.58 -0.91 1.84; O -1.86 0.08 -1.87; O 0.68 -2.43 0.78; O -2.50 -1.58 0.22; O 2.50 1.58 -0.22; Ga 1.77 1.41 -1.98; O -2.07 2.18 0.47; O 0.08 2.28 -2.05; H -3.10 -0.89 -0.09; O -0.88 -2.67 -1.92; O 0.22 3.13 1.51", "its_own_atoms'_wavenumbers_cm⁻¹": [3708, 3414, 1049, 824, 760, 714, 467, 432, 342, 333, 247, 233], "formation_energy_eV": {"r²SCAN": -1.74, "HSE06": -1.38, "DD-PBE0": -1.41, "HISS": -1.55, "HSE06, relaxed": -1.36}, "to_add_for_a_free_energy_eV": {"against": "0.01 bar of H₂O"}, "lowest_form_of_the_other_sort": {"it_is": "a whole molecule", "its_anions": [{"atom": "O", "its_metals_(and_how_many_O_each_has)": "In at 2.50 Å (6 O), In at 2.60 Å (5 O)", "Bader_charge_e": -1.27}], "hydrogen": [{"nearest_O_Å": 0.972, "next_O_Å": 2.02, "between_those_O_Å": 2.7, "nearest_O's_metals": "In at 2.50 Å (6 O), In at 2.60 Å (5 O)", "other_H_Å": 1.628, "Bader_charge_e": 0.61}, {"nearest_O_Å": 1.019, "next_O_Å": 1.58, "between_those_O_Å": 2.57, "nearest_O's_metals": "In at 2.50 Å (6 O), In at 2.60 Å (5 O)", "other_H_Å": 1.628, "Bader_charge_e": 0.64}], "from_the_chosen_site_Å": 2.56, "film's_change": {"furthest_move": "O by 0.13 Å"}, "its_own_atoms'_wavenumbers_cm⁻¹": [3623, 2683, 1597, 1080, 736, 617, 290, 246, 193], "formation_energy_eV": {"r²SCAN": -0.84, "HSE06": -0.47, "DD-PBE0": -0.49, "HISS": -0.54, "HSE06, relaxed": -0.48}, "to_add_for_a_free_energy_eV": {"against": "0.01 bar of H₂O", "100 °C": 0.83}}}], "two_hydroxyls_over_the_whole_molecule_eV": {"r²SCAN": -0.89, "HSE06": -0.9, "DD-PBE0": -0.92, "HISS": -1.01, "HSE06, relaxed": -0.89}, "note_on_the_runs": "A run of rough relaxations has up to four, with the time of all and the steps of the longest.", "run_times": ["rough r²SCAN relaxations of a search, in our DFT code, 47 runs (168 to 171 atoms): 134 to 2,851 s each on 4 vCPUs (AMD EPYC, Intel Xeon).", "relaxations with a learned potential, and not DFT (171 atoms): 7 s on one shared H100.", "r²SCAN relaxation and single point, in our DFT code, 2 runs (171 atoms): 177 to 547 s each on 8 vCPUs (AMD EPYC, Intel Xeon).", "single points in HSE06, DD-PBE0, HISS, with the search for lower states, in our DFT code, 2 runs (171 atoms): 42 to 69 s each on one H100.", "HSE06 relaxation and single point, in our DFT code, 2 runs (171 atoms): 29 to 42 s each on one H100.", "r²SCAN force constants by finite differences, in our DFT code, 3 runs (168 to 171 atoms): 176 to 1,595 s each on 8 vCPUs (AMD EPYC, Intel Xeon).", "the molecule H₂O in each method, with its modes, in our DFT code (3 atoms): 161 s on 8 vCPUs (AMD EPYC).", "rough r²SCAN relaxations of a search, in our DFT code (168 atoms): 78 s on 8 vCPUs (AMD EPYC).", "r²SCAN relaxation and single point, in our DFT code (168 atoms): 13 s on one H200.", "single points in HSE06, DD-PBE0, HISS, with the search for lower states, in our DFT code (168 atoms): 37 s on one H200.", "HSE06 relaxation and single point, in our DFT code (168 atoms): 28 s on one H200.", "single points in r²SCAN, HSE06, DD-PBE0, HISS, with the search for lower states, in our DFT code (168 atoms): 120 s on one H200.", "single points in HSE06, with the search for lower states, in our DFT code (168 atoms): 39 s on one H200."]}